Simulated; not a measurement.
{"formula": "MnCo5", "space_group": "P4/mmm", "property": "orbital make-up of the electronic states", "method": {"name": "r²SCAN, with Löwdin's projections of the states", "program": "our DFT code", "known_error": "In our tests on 61 crystals, our DFT code and VASP agreed within 0.05 eV on a centre and 1 point on a share nine times in ten, but another choice of orbitals often changes a share by 10 to 60% of itself, and typically moves a centre by 0.1 eV, or by 0.3 for an early metal's d and 0.7 for a metal's p."}, "notes": ["Our DFT code projects the states on free atoms' orbitals, made orthogonal by Löwdin's method, and our own script averages over energy, so counts and shares are approximate.", "A shell's centre is the mean energy of the middle 80% of its filled states, over all its element's atoms, and its marks are the means around their 10% and 90% points. Its count includes its share of the bonds, so a formally empty shell has one too.", "Energies are from the Fermi level, and states are counted down to −12 eV. A shell may have gaps between its marks, so its centre is a mean and needn't be a level. Weight in a distant band can pull a mark far out, and the centre too.", "Densities of states are of both spins, and are converged to about 5%, except beside narrow peaks and in dips. Those at the Fermi level are averaged over about 0.1 eV, so beside a steep edge they take in its tail.", "The rest of the states lies in shells that aren't named, such as most elements' outer s, or in no orbital, as between the atoms. Most metals' empty p shells aren't projected on, so their neighbours' counts and shares take in part of that weight.", "The remaining notes are on the crystal's structure and ground state.", "r²SCAN puts the magnetic metals Cr, Fe and Co too low in energy beside many of their compounds, so one that has been made can seem unstable, most of all where that element is among its competing phases.", "r²SCAN can give a metal moments that are too large, or that the real one lacks, and can choose the wrong order."], "caution": "The crystal's structure or ground state is in some doubt; see the notes after the results.", "structure": {"cell": {"a": 2.824, "c": 8.549}, "sites": [["Mn", "1a", 0, 0, 0], ["Co", "1d", 0.5, 0.5, 0.5], ["Co", "2g", 0, 0, 0.3367], ["Co", "2h", 0.5, 0.5, 0.1776]], "relaxed_in": "r²SCAN", "starting_structure": "a calculated one from the Alexandria database"}, "values": {"filled_shells": {"Mn 3d": {"electrons_per_atom": 5.8, "centre_eV": -2.27, "lower_mark_eV": -4.5, "upper_mark_eV": -1.0}, "Co 3d": {"electrons_per_atom": 7.7, "centre_eV": -3.09, "lower_mark_eV": -5.2, "upper_mark_eV": -1.2}}, "states_at_the_fermi_level_per_eV_per_atom": 0.93, "mean_states_per_eV_per_atom_in_ranges_from_the_fermi_level": {"−1.5 to 0 eV": 0.84, "−0.3 to 0 eV": 0.82, "0 to 0.3 eV": 0.88, "0 to 1.5 eV": 1.02}, "shares_at_the_fermi_level_percent": {"Co 3d": 84, "Mn 3d": 6, "the rest": 10}, "states_at_the_fermi_level_per_eV_per_atom_of_its_element": {"Mn 3d": 0.33, "Co 3d": 0.95}}, "ground_state": {"method": "r²SCAN", "program": "our DFT code", "energy_above_hull_meV_per_atom": 6, "magnetic_order": "ferromagnetic"}, "notes_on_the_results": {"notes": ["Within 1.5 eV of the Fermi level the density of states, per eV and atom and averaged over about 0.1 eV, is highest (1.55) at −1.30 eV. Within 1.5 eV of the Fermi level it is lowest (0.23) at −0.55 eV.", "The remaining notes are on the crystal's structure and ground state.", "The crystal's relaxation moved far from the starting structure."]}, "run_times": {"this_property": ["Our DFT code, r²SCAN single point with density of states (6 atoms, 676 k-points, 4,232-point k-mesh for the density of states, spin-polarised): 27 s on 16 vCPUs (AMD EPYC)."]}}